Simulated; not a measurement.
{"film": "amorphous In–Ga–Zn oxide (In:Ga:Zn = 1:1:2)", "defect": "one H in an oxygen vacancy", "method": "Plane-wave PAW DFT in VASP 6.6.1, with the potentials In_d, Ga_d_GW, Zn, O and H, at 450 eV, in a periodic amorphous cell of about 72 metal atoms, made self-consistent at the one k-point (¼, ¼, ¼). Each run begins with a rough one in PBEsol, which in a charged cell gives a BRMIX warning, as it starts from neutral atoms. Every run is a single point at a structure that r²SCAN relaxed in our DFT code, in a cell that a learned potential had quenched. A defect's structure is a minimum from a search about one site. It needn't be the lowest there, nor its charge the stable one. The cell has one defect for about 100 O, and a uniform background cancels any charge. Its O are matched to the perfect film's by the least movement, which also names any vacant site, and a distance from the defect is from the nearest of that site and its H. r²SCAN and LAK are meta-GGAs, and HSE06 is a screened hybrid. A shift is a core electron's binding energy, as XPS sees it, less its element's mean in the perfect cell. An initial-state shift has no hole, and is that of the depth of r²SCAN's 1s level, for the metals too. A shift with the hole comes from the cost in total energy of taking an electron from one atom's O 1s, In 3d, Ga 2p or Zn 2p shell and out of the cell, while the valence electrons relax, without spin, and the atoms and the other core electrons are held. That cost less the 1s level's depth is set against its mean over eight O, or two atoms of that metal, drawn at random from the perfect cell, and the difference is added to the initial-state shift. A defect's cell is aligned with the perfect one on the levels of the half of the atoms that lie furthest from the defect. The atoms described are any hydroxyl's O, the nearest metal to any H on metal and, where electrons are trapped, the nearby metal or pair of metals whose spheres gain most s electrons in r²SCAN. Beside an H, those must also match the metals that hold the electrons in our DFT code. If that leaves no O or no metal, the most changed one is added, which is that within 4 Å whose 1s level the defect moves most, up or down. In, Ga and Zn count as bonded to O within 2.65, 2.35 and 2.5 Å, and to H within 2.45, 2.2 and 2.25, and H to O within 1.3.", "film's_making": "The film is modelled by 8 cubic, periodic and stoichiometric cells of 162 atoms, with no surface and no hydrogen of their own. A learned potential cooled each from a melt, at 30 K/ps from 1,900 to 700 K, at no pressure. Most compositions were cooled more slowly, but those like this one then tend to crystallise. r²SCAN relaxed the cells to zero pressure, though a cube keeps a shear stress of about 1 GPa, and aged them: it put a vacancy (neutral, and +2) or a proton at each O, or a hydride beside each metal atom, relaxed, undid that and relaxed again, and kept any form that was over 0.04 eV lower with no O–O or metal–metal bond. A wider search can still find lower ones. A sputtered or ALD film isn't made so, and its structure may differ.", "known_errors": "An initial-state shift can have the wrong sign beside a defect: in our first 450 or so defects, r²SCAN's hole added 0.4 to 1.0 eV at a hydroxyl, and took 0.3 to 1.0 eV from a metal with trapped electrons, 0.2 ± 0.1 from a hydride's metal and 0.1 ± 0.2 from an O beside a vacancy. Beside a charged defect that was alone, with no free carriers, the shifts would be roughly 0.2 eV higher for each positive charge and lower for each negative one, which can be 100% of them, and that isn't added. The few drawn atoms leave the zero of the shifts with a hole unsure by about 0.04 eV, or 8% of a shift of 0.5 eV. In five defects' cells, a cutoff of 600 eV or four k-points moved r²SCAN's shifts by at most 0.01 eV, or 2% of their mean size. Between gases, such shifts were within about 5% of those of PySCF with all electrons, though each metal had only two or three gases. No larger cell was tried, and no second code has repeated a film.", "lab_check": "Against hydroxyls' measured O 1s shifts in eight crystalline hydroxides and oxyhydroxides, r²SCAN's were 14% (0.16 eV) off on average, mostly too small, which passes our bar of 25%. LAK's and HSE06's were 12% off. In amorphous InGaZnO₄, ZnGa₂O₄ and ZnAl₂O₄, seven separations of O 1s from a metal's line, less the same in that metal's own oxide, were 92% (0.23 eV) off in r²SCAN, which misses that bar, though the sources themselves scatter by 0.1 to 0.3 eV. The shifts of metal–metal bonds in GaSe and InSe had the right sign and were 33% too small, but are too few for a test. No shift at a vacancy or a hydride was checked.", "series": "XPS shifts: single H atoms in oxygen vacancies in amorphous In–Ga–Zn oxide (In:Ga:Zn = 1:1:2)", "cell": {"name": "cell 6, site 122", "atoms_with_no_defect": "In18 Ga18 Zn36 O90", "side_Å": 12.8, "film's_density_g/cm³": 5.67}, "charge": "−1", "hydrogen_is": "H on metal", "metals_about_the_vacant_site_in_the_perfect_film": "In2Zn2", "atoms_within_4_Å_of_the_defect_or_described_below,_by_their_numbers_in_this_cell,_xyz_in_Å": "the vacant site: -0.02 0.50 1.19; H 161: 0.00 0.00 0.00; Zn 51: -1.34 1.38 0.52; Zn 37: 1.20 -1.11 0.85; In 12: -0.94 -1.21 -1.20; In 8: 1.07 2.06 2.01; In 5: -0.72 -0.22 3.08; O 75: 2.48 0.35 1.18; O 87: -2.46 0.21 -0.70; O 96: 0.59 -2.54 -0.31; O 80: -2.51 0.61 2.08; O 100: 0.06 -1.99 2.33; O 118: 1.21 0.15 3.88; O 156: -0.02 -0.30 -2.97; O 114: -2.13 -2.34 0.45; O 103: -1.47 3.19 0.04; O 94: -0.66 2.65 3.96; Zn 68: -3.30 -0.97 1.13; Zn 59: -0.59 -3.52 1.08; Ga 26: 1.74 -0.61 -3.35; In 3: 3.19 -0.44 3.12; O 98: 1.06 3.27 -1.84; O 128: 1.94 3.93 1.37", "about_this_form": ["A wider search in r²SCAN has since found a lower form at this site and charge.", "In r²SCAN this form's highest filled level lies over the conduction edge or within 0.3 eV of it, so in a larger cell the band may take its electrons.", "Its H is bonded as at charge +1, and metals nearby trap the two further electrons. Except in Ga-rich films with no In, such forms nearly always lie over their site's form at +1 in HSE06, even with the Fermi level at the conduction edge."], "atoms": [{"line": "O 1s of atom 103", "is": "the most changed O within 4 Å", "neighbours_(and_how_many_O_each_metal_has)": "Zn at 1.87 Å (3 O), Zn at 1.94 Å (4 O), Zn at 1.94 Å (5 O)", "from_the_defect_Å": 3.26, "in_the_perfect_film": "Zn at 1.89 Å (4 O), Zn at 2.04 Å (5 O), Zn at 2.09 Å (4 O), Zn at 2.10 Å (4 O)", "moved_from_there_Å": 0.33, "initial-state_shift_in_r²SCAN_eV": -0.89, "of_which_the_change_from_the_perfect_film_eV": -0.89, "shift_with_the_hole_eV": {"r²SCAN": -1.05, "LAK": -1.09, "HSE06": -1.15}}, {"line": "Zn 2p of atom 37", "is": "the nearest metal to an H on metal", "neighbours": "O at 1.94, 1.97 and 2.06 Å; H at 1.85 Å; nearest metal In at 2.97 Å", "from_the_defect_Å": 1.85, "in_the_perfect_film": "O at 1.92, 2.02, 2.04 and 2.15 Å; nearest metal In at 2.95 Å", "moved_from_there_Å": 0.17, "initial-state_shift_in_r²SCAN_eV": 0.91, "of_which_the_change_from_the_perfect_film_eV": 0.28, "shift_with_the_hole_eV": {"r²SCAN": 0.59, "LAK": 0.61, "HSE06": 0.58}}, {"line": "In 3d of atom 8", "is": "a metal with a share of the trapped electrons", "neighbours": "O at 2.17, 2.20 and 2.36 Å; nearest metal Zn at 2.91 Å", "from_the_defect_Å": 2.06, "in_the_perfect_film": "O at 2.12, 2.13, 2.15, 2.21, 2.34 and 2.35 Å; nearest metal Zn at 2.96 Å", "moved_from_there_Å": 0.34, "s_electrons_gained_in_r²SCAN": 0.21, "initial-state_shift_in_r²SCAN_eV": 0.25, "of_which_the_change_from_the_perfect_film_eV": 0.14, "shift_with_the_hole_eV": {"r²SCAN": -0.53, "LAK": -0.54, "HSE06": -0.6}}], "other_atoms_within_4_Å": {"columns": "the atom (and its neighbours), its distance from the defect in Å, its initial-state shift in r²SCAN, and the change in that from the perfect film, in eV", "rows": ["Zn 51 (3 O and 1 H, was 4 O) 1.73 0.39 0.57", "In 12 (5 O and 1 H, was 5 O) 1.95 -0.22 -0.21", "In 5 (4 O, was 5 O) 2.14 0.65 0.17", "O 75 (In2Zn2) 2.50 0.52 0.03", "O 87 (In2Zn2, was In2Zn) 2.56 -0.49 -0.33", "O 96 (InZn3) 2.62 -0.10 -0.43", "O 80 (InGaZn2) 2.64 0.50 0.14", "O 100 (InGaZn2) 2.74 0.03 0.01", "O 118 (In3, was In4) 2.98 -0.47 -0.14", "O 156 (In2Ga) 2.98 0.05 -0.16", "O 114 (In2Zn2) 3.20 -0.42 -0.24", "O 94 (InZn2, was In2Zn2) 3.56 -0.05 -0.39", "Zn 68 (5 O, was 4 O) 3.60 -0.04 -0.18", "Zn 59 (5 O) 3.73 -0.24 -0.33", "Ga 26 (4 O) 3.82 -0.31 -0.03", "In 3 (6 O) 3.86 0.27 -0.03", "O 98 (GaZn2) 3.90 -0.61 -0.10", "O 128 (In2Zn2) 3.95 -0.49 -0.08"]}, "initial-state_shifts_in_r²SCAN_of_the_cell's_89_O": {"mean_change_from_the_perfect_film_of_the_12_within_4_Å_eV": -0.22, "greatest_eV": {"here": 1.32, "at_the_same_sites_in_the_perfect_film": 1.36}, "number_over_+0.8_eV": {"here": 2, "at_the_same_sites_in_the_perfect_film": 3}}, "rough_addition_to_the_shifts_beside_the_defect_if_it_were_alone,_with_no_background_or_free_carriers,_as_a_point_charge_in_the_film's_calculated_static_permittivity_eV": -0.23, "mean_seconds_for_one_hole_on_16_vCPUs,_with_the_last_two_starting_from_r²SCAN's_orbitals": {"the start in PBEsol": 279, "r²SCAN": 534, "LAK": 636, "HSE06": 2873}, "run_times": ["r²SCAN ground state, with core levels and field gradients, in VASP, 2 runs (162 atoms): 575 to 716 s each on 16 vCPUs (AMD EPYC).", "single points with a core hole in r²SCAN, then LAK, then HSE06, in VASP, 3 runs (162 atoms): 3,444 to 4,817 s each on 16 vCPUs (AMD EPYC, Intel Xeon).", "LAK ground state, with core levels and field gradients, in VASP (162 atoms): 807 s on 16 vCPUs (AMD EPYC).", "HSE06 ground state, with core levels and field gradients, in VASP (162 atoms): 6,725 s on 16 vCPUs (AMD EPYC)."]}